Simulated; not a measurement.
{"material": "amorphous In₆₀Ga₄₀ oxide", "family": "amorphous oxide semiconductors", "design": {"base": "In", "second": "Ga", "second_percent": 40, "third": null, "third_percent": 0, "fourth": null, "fourth_percent": 0}, "nominal_atomic_percent": {"Ga": 16.0, "In": 24.0, "O": 60.0}, "method": "One cell of this glass, which learned potentials quenched from the melt and DFT then relaxed. One cell's values scatter about the glass's. Springs kept the hot anions from pairing. So fast a quench leaves more disorder than a real glass has, and the composition may really crystallise or unmix. VASP then calculated the cells in r²SCAN+rVV10 at one k-point, without spin. A cell counts as relaxed if no force is over 0.15 eV/Å. A learned potential proposes how the ions follow a strain or a field, and directions in which it slides are pinned. That can leave one cell's modulus a fifth too high. The moduli are Voigt's averages, an upper bound. Neighbours are counted within 1.32 times the cation's usual distance to its three nearest anions, and their means are over the cations. The mean bond length averages each kind of bond's median. The formation energy is from the elements' crystals and molecules, whose runs had their own cutoff and k-meshes, with no correction. The electrons' responses are plain r²SCAN's. The spectrum is of independent electrons on a finer mesh, with the empty bands raised by HSE06's shift. Tauc's line is fitted where α is 30,000 to 200,000 per cm, and no gap is given where it ends well below the cells' lowest transitions. The index is at 633 nm, from ε∞ in a finite field, with that spectrum's dispersion.", "check_against_measurements": {"summary": "Against measurements on dense films and bulk glasses of oxides and oxynitrides, this method's mean error, and its root-mean-square error in a change, were: density 1% low and 5% (45 cases); Young's modulus 18% low and 21% (29 cases); index 1% high and 3% (34 cases); dielectric constant κ 3% low and 37% (76 cases); Tauc gap 13% low and 23% (31 cases, and 1 with no value). Over amorphous materials of all sorts, they were 1% high and 2% for 50 bond lengths, and 1% high and 13% for 53 coordination numbers. No formation energy or thermal conductivity was compared.", "properties": {"density": {"bar": "met", "least_change_taken_as_resolved": "12%"}, "Young's modulus": {"bar": "missed, with an error in a change of 21% (23% among films), against a bar of 11% and 64% for predicting no change", "least_change_taken_as_resolved": "26%"}, "refractive index": {"bar": "missed, with an error in a change of 4.1% among films, against a bar of 3.5% and 19% for predicting no change", "least_change_taken_as_resolved": "7%"}, "dielectric constant κ": {"bar": "missed, with an error in a change of 37% (45% among films), against a bar of 15% and 90% for predicting no change", "least_change_taken_as_resolved": "57%"}, "mean bond length": {"bar": "missed, with an error in a change of 2.7% among films, against a bar of 2% and 22% for predicting no change", "least_change_taken_as_resolved": "4%"}, "mean coordination number": {"bar": "missed, with an error in a change of 13% (15% among films), against a bar of 10% and 69% for predicting no change", "least_change_taken_as_resolved": "17%"}}}, "atoms_in_the_cell": {"Ga": 16, "In": 24, "O": 60}, "density_g_per_cm3": 6.36, "youngs_modulus_gpa": 127.562, "mean_coordination": 5.25, "mean_bond_length_angstrom": 2.065, "formation_energy_ev_per_atom": -1.878, "bulk_modulus_gpa": 127.351, "shear_modulus_gpa": 47.846, "failures": [], "structure_from_the_learned_potential": {"cubic_cell_side_angstrom": 10.831, "positions_angstrom": {"Ga": [[7.199, 4.717, 4.402], [1.957, 7.575, 6.027], [2.497, 8.634, 9.542], [10.542, 8.185, 0.267], [7.707, 7.483, 1.987], [1.764, 2.491, 6.103], [7.928, 4.141, 1.529], [0.4, 10.573, 4.924], [10.614, 0.21, 9.921], [5.451, 1.128, 6.875], [9.062, 4.312, 9.752], [8.093, 7.072, 8.871], [1.988, 0.323, 0.977], [4.661, 2.913, 4.332], [1.699, 8.383, 3.1], [8.25, 10.576, 5.257]], "In": [[5.55, 6.018, 10.458], [2.101, 5.925, 1.127], [2.167, 4.914, 4.297], [3.592, 10.663, 4.082], [9.618, 2.656, 4.34], [7.709, 7.466, 5.371], [10.251, 8.795, 7.614], [2.308, 2.864, 9.424], [0.48, 3.021, 1.331], [7.73, 10.058, 10.14], [8.663, 1.642, 7.503], [9.87, 5.057, 6.579], [4.469, 8.721, 1.273], [5.094, 8.044, 7.905], [4.639, 7.435, 4.327], [4.429, 4.638, 6.943], [2.301, 10.508, 7.308], [4.162, 3.248, 1.368], [9.676, 10.548, 2.083], [4.737, 0.22, 9.821], [6.28, 0.278, 2.542], [6.2, 2.84, 9.545], [10.127, 6.39, 3.223], [1.245, 5.74, 8.841]], "O": [[3.212, 7.321, 2.4], [0.411, 9.958, 0.599], [3.368, 6.197, 5.635], [0.579, 6.761, 7.094], [5.918, 10.305, 0.646], [0.952, 1.526, 10.469], [6.088, 7.333, 1.178], [5.089, 1.895, 2.724], [7.172, 0.693, 6.384], [1.08, 6.908, 4.352], [1.933, 0.775, 5.206], [8.466, 6.582, 7.163], [10.371, 4.599, 8.541], [6.589, 0.773, 9.132], [8.935, 5.499, 4.75], [5.792, 8.193, 5.968], [6.323, 3.858, 0.582], [1.445, 7.272, 10.262], [8.812, 3.232, 6.161], [6.424, 6.362, 3.966], [3.055, 10.193, 10.575], [4.246, 7.992, 10.047], [6.928, 8.494, 8.985], [7.77, 5.665, 9.963], [2.622, 4.427, 8.08], [8.614, 8.003, 3.509], [1.724, 1.683, 7.735], [2.953, 8.3, 7.667], [3.229, 3.402, 5.552], [9.388, 3.579, 0.56], [1.313, 4.359, 10.64], [0.494, 7.415, 1.778], [0.866, 4.788, 2.579], [9.039, 0.541, 0.237], [7.854, 3.413, 3.235], [0.236, 9.63, 3.416], [2.681, 9.994, 2.311], [1.036, 9.77, 8.879], [2.914, 8.752, 4.736], [8.823, 9.091, 6.087], [9.438, 10.768, 8.48], [0.878, 9.34, 6.221], [3.849, 5.075, 0.332], [5.368, 5.958, 8.315], [8.063, 0.102, 3.464], [8.569, 5.843, 1.847], [5.209, 9.426, 3.248], [3.847, 4.227, 3.191], [0.562, 3.713, 5.343], [10.462, 1.682, 2.745], [8.116, 3.031, 8.892], [5.18, 2.755, 7.726], [9.835, 0.789, 5.505], [5.849, 3.947, 5.344], [9.728, 7.868, 9.417], [2.377, 2.005, 1.704], [4.749, 1.155, 5.158], [4.362, 10.662, 7.741], [8.76, 8.738, 0.928], [4.177, 2.223, 10.275]]}}, "structure_relaxed_by_dft": {"cubic_cell_side_angstrom": 10.805, "positions_angstrom": {"Ga": [[7.19, 4.691, 4.398], [1.965, 7.562, 6.021], [2.492, 8.61, 9.52], [10.514, 8.156, 0.27], [7.683, 7.469, 1.982], [1.748, 2.486, 6.082], [7.903, 4.13, 1.517], [0.394, 10.55, 4.91], [10.59, 0.209, 9.897], [5.439, 1.119, 6.878], [9.052, 4.287, 9.725], [8.055, 7.04, 8.852], [1.981, 0.335, 0.977], [4.651, 2.913, 4.322], [1.705, 8.362, 3.107], [8.225, 10.531, 5.251]], "In": [[5.523, 6.022, 10.431], [2.098, 5.907, 1.133], [2.171, 4.913, 4.288], [3.595, 10.653, 4.059], [9.594, 2.646, 4.327], [7.698, 7.436, 5.35], [10.231, 8.754, 7.6], [2.308, 2.873, 9.395], [0.482, 3.007, 1.339], [7.712, 10.063, 10.089], [8.662, 1.646, 7.47], [9.855, 5.04, 6.558], [4.452, 8.715, 1.269], [5.082, 8.05, 7.868], [4.638, 7.415, 4.294], [4.424, 4.645, 6.923], [2.291, 10.49, 7.284], [4.161, 3.248, 1.366], [9.646, 10.506, 2.077], [4.721, 0.221, 9.799], [6.287, 0.287, 2.522], [6.168, 2.856, 9.511], [10.113, 6.373, 3.217], [1.234, 5.733, 8.825]], "O": [[3.216, 7.293, 2.401], [0.408, 9.931, 0.603], [3.377, 6.194, 5.625], [0.562, 6.747, 7.08], [5.914, 10.291, 0.634], [0.956, 1.529, 10.445], [6.054, 7.313, 1.19], [5.071, 1.883, 2.72], [7.158, 0.704, 6.361], [1.081, 6.893, 4.355], [1.933, 0.777, 5.192], [8.42, 6.53, 7.142], [10.37, 4.542, 8.508], [6.56, 0.784, 9.076], [8.921, 5.489, 4.729], [5.787, 8.174, 5.936], [6.287, 3.825, 0.598], [1.444, 7.254, 10.251], [8.761, 3.241, 6.131], [6.415, 6.336, 3.933], [3.046, 10.165, 10.554], [4.246, 7.973, 10.022], [6.905, 8.484, 8.954], [7.733, 5.632, 9.956], [2.626, 4.441, 8.06], [8.602, 8.008, 3.5], [1.708, 1.683, 7.724], [2.94, 8.265, 7.65], [3.212, 3.407, 5.529], [9.374, 3.553, 0.565], [1.299, 4.354, 10.624], [0.5, 7.395, 1.784], [0.856, 4.769, 2.588], [9.01, 0.562, 0.245], [7.834, 3.383, 3.223], [0.233, 9.596, 3.408], [2.681, 9.965, 2.302], [1.027, 9.748, 8.856], [2.921, 8.745, 4.728], [8.807, 9.047, 6.086], [9.401, 10.729, 8.461], [0.875, 9.316, 6.208], [3.832, 5.063, 0.312], [5.366, 5.961, 8.293], [8.059, 0.11, 3.459], [8.566, 5.834, 1.832], [5.215, 9.414, 3.234], [3.859, 4.25, 3.176], [0.541, 3.715, 5.335], [10.443, 1.659, 2.744], [8.084, 3.02, 8.86], [5.119, 2.752, 7.717], [9.812, 0.795, 5.519], [5.835, 3.943, 5.353], [9.713, 7.801, 9.392], [2.378, 2.006, 1.731], [4.722, 1.158, 5.164], [4.349, 10.601, 7.725], [8.728, 8.721, 0.906], [4.158, 2.213, 10.259]]}}, "run_times": ["melt and quench on the learned potential PET-MAD-S 1.6 (with VASP's single points, to correct its pressure), 6 runs (100 atoms): 2,055 to 4,192 s each on 16 vCPUs (AMD EPYC, Intel Xeon).", "r²SCAN+rVV10 relaxation in VASP, 6 runs (100 atoms): 2,406 to 5,732 s each on 16 vCPUs (AMD EPYC).", "r²SCAN response to a field in VASP, 4 runs (100 atoms): 1,638 to 4,573 s each on 16 vCPUs (AMD EPYC, Intel Xeon).", "r²SCAN+rVV10 force constants in VASP, 4 runs (100 atoms): 1,378 to 1,702 s each on 16 vCPUs (AMD EPYC, Intel Xeon).", "r²SCAN+rVV10 elastic constants in VASP, 6 runs (100 atoms): 2,403 to 4,080 s each on 16 vCPUs (AMD EPYC, Intel Xeon).", "HSE06 levels in VASP, 4 runs (100 atoms): 247 to 379 s each on 16 vCPUs (AMD EPYC, Intel Xeon).", "r²SCAN optical spectrum in VASP, 4 runs (100 atoms): 1,069 to 1,507 s each on 16 vCPUs (AMD EPYC, Intel Xeon)."]}